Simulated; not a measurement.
{"material": "TiGe₂ on CdSe(0001)", "family": "semiconductors under one contact", "design": {"semiconductor": "CdSe", "face": "(0001)", "contact": "TiGe2"}, "name": "TiGe₂ on CdSe(0001)", "semiconductor": "CdSe", "semiconductor_face": "(0001)", "contact": "TiGe2", "contact_structure": "C54", "contact_space_group": "Fddd", "spin": "none, so any magnetic order is left out", "terminating_element": null, "segregated_element": null, "method": "Periodic cells of alternating semiconductor and contact, each with two interfaces and its own orientation of the contact, which takes the strain. The learned potential PET-MAD chose each cell's endings and arrangement. Our DFT code then relaxed all but the semiconductor's middle in r²SCAN (PAW, 480 eV). A barrier joins r²SCAN's Fermi level to the bulk's HSE06 band edges through the electrostatic potential in that middle, with spin–orbit coupling in the valence edge. It is the named face's, and the interface energy is the mean of that face's and the opposite one's. The interface energy is against the bulk semiconductor and the strained contact, whose strain energy is the learned potential's, at the chemical potentials given, which are in the middle of any range that is left free, and against the pure element for any added atoms. That with no reservoir has each cell at the potentials that favour it least, of those that the two crystals allow. A relaxation has settled once its forces are under 0.12 eV/Å and the next step promises under 0.03 eV, or once they are under 0.35 eV/Å and two steps have gained under 0.03 eV.", "check_against_measurements": {"summary": "The calculated electron barriers were compared with 84 published values, for cleanly laid metals and a few silicides on 16 semiconductors, and their difference between two semiconductors under one contact was 0.42 eV off (root mean square), or 0.38 eV without two partly finished cases. Diamond, SiC, GaN and ZnO were then set aside, as their barriers had been 0.6 to 1.2 eV off in separate checks of changing the contact, and on the other eleven it was 0.30 eV off, against 0.58 eV for predicting none, with barriers that were 0.16 eV too low on average, and nearly 0.4 eV on ZnS, ZnTe and CdTe. The difference between two contacts on one III–V crystal was worse than predicting none, and so was that between two nitrides or other such compounds on Si or Ge. On Ge, counting a later comparison, six of the seven contacts that were calculated under 0.35 eV measure 0.49 to 0.60. The ordered alloys, InAs, GaSb, AlSb, AlP, BP, BAs, BeTe, CdSe, the polar faces of CdS, compound contacts on any of these but Si and Ge, hole barriers, interface energies and the effect of changing the face are unchecked.", "properties": {"electron barrier": {"bar": "missed, with an error in a change of 0.42 eV, against a bar of 0.40 and 1.50 for predicting no change, once two partly finished cases are counted", "least_change_taken_as_resolved": "0.45 eV"}}, "failed": {"a barrier's change between two contacts on one III–V crystal": "an error in a change of 0.22 eV, against a bar of 0.40 and 0.17 for predicting no change", "a barrier's change between two nitrides or other such compounds on Si or Ge": "an error in a change of 0.36 eV, against a bar of 0.40 and 0.26 for predicting no change"}}, "notes": ["on this polar face the barrier is rough, as the potential's slope in the semiconductor's middle is followed in a straight line to the face", "every interface is clean and at 0 K; the search lets the outer 3 to 4 Å of each crystal mix, which for a reactive metal can take up most or all of the contact, as that may be only 11 Å thick", "the search is short and can miss the lowest arrangement, and the barriers have no image lowering or band bending", "the k-mesh is shifted to leave out the zone's centre, so states at a band's very edge aren't sampled; a negative barrier means that the Fermi level lies in the band, and its size is rough", "VASP supplied the band edges' small steps from the k-mesh to the true extrema, and the spin–orbit shift", "the search could add or remove outer atoms, so the element that meets the contact needn't be the one that usually ends this face"], "caution": "Some of these results are doubtful; see the notes after them.", "electron_barrier_eV": -0.33, "hole_barrier_eV": 1.74, "hse06_band_gap_eV": 1.41, "interface_energy_J_per_m2": 0.53, "interface_energy_with_no_reservoir_J_per_m2": 1.35, "values_are": "means over the cells", "cells_without_a_result": 0, "barrier_standard_error_eV": 0.17, "barrier_standard_error_is": "from these cells' scatter", "chemical_potentials_against_the_elements_eV": {"Cd": -0.76, "Se": -0.76, "Ti": -0.6, "Ge": -0.3}, "cells": [{"contact_face": "(010)", "contact_strains_percent": [-0.4, -0.6], "area_angstrom2": 65.4, "formula": "Cd28Ge36Se35Ti22", "electron_barrier_eV": -0.16, "hole_barrier_eV": 1.57, "interface_energy_J_per_m2": 0.43, "rough_electron_barrier_at_the_opposite_face_eV": -0.11, "k_mesh": [4, 4, 1], "largest_force_eV_per_angstrom": 0.047, "relaxation_settled": true, "thickest_mixed_layer_angstrom": 1.0, "contact_atoms": 58, "contact_atoms_over_3.6_angstrom_from_the_semiconductors": 38, "structure_from_the_learned_potential": {"lattice_angstrom": [[8.692, 0.0, 0.0], [-4.346, 7.528, 0.0], [0.641, 3.08, 42.062]], "species": ["Ge", "Ge", "Ge", "Ti", "Ti", "Ti", "Ge", "Ge", "Ge", "Ge", "Ge", "Ti", "Ti", "Ti", "Se", "Se", "Ge", "Se", "Se", "Se", "Se", "Cd", "Cd", "Cd", "Cd", "Se", "Se", "Se", "Se", "Cd", "Cd", "Cd", "Cd", "Se", "Se", "Se", "Se", "Cd", "Cd", "Cd", "Cd", "Se", "Se", "Se", "Se", "Cd", "Cd", "Cd", "Cd", "Se", "Se", "Se", "Se", "Cd", "Cd", "Cd", "Cd", "Se", "Se", "Se", "Se", "Cd", "Cd", "Cd", "Cd", "Se", "Se", "Se", "Se", "Cd", "Cd", "Cd", "Cd", "Se", "Se", "Se", "Se", "Ti", "Ge", "Ge", "Ti", "Se", "Ti", "Ti", "Ge", "Ge", "Ge", "Ge", "Ti", "Ti", "Ti", "Ge", "Ge", "Ge", "Ge", "Ge", "Ge", "Ti", "Ti", "Ti", "Ge", "Ge", "Ge", "Ge", "Ge", "Ge", "Ti", "Ti", "Ti", "Ge", "Ge", "Ge", "Ge", "Ge", "Ge", "Ti", "Ti", "Ti", "Ge", "Ge", "Ge"], "cartesian_positions_angstrom": [[5.17, 3.448, -18.243], [0.842, 5.982, -18.128], [0.771, 0.938, -18.114], [2.983, 4.658, -17.549], [-1.381, 7.216, -17.535], [7.349, 2.274, -17.528], [5.008, 1.027, -16.92], [-3.298, 5.76, -16.912], [0.769, 3.549, -16.655], [2.887, 2.271, -15.981], [-1.248, 4.709, -15.613], [5.167, 3.368, -15.434], [0.764, 0.953, -15.389], [1.017, 6.194, -15.371], [6.776, 1.182, -15.217], [3.672, 5.623, -15.201], [-1.256, 7.335, -14.686], [0.281, 2.25, -13.046], [4.52, 2.69, -12.918], [1.74, 6.172, -12.762], [-2.299, 6.272, -12.584], [-1.847, 3.672, -12.069], [4.029, 7.389, -11.931], [2.263, 3.685, -11.922], [4.193, 0.235, -11.789], [-2.08, 3.771, -9.388], [4.283, 7.504, -9.306], [2.19, 3.751, -9.294], [4.312, 0.083, -9.189], [2.122, 6.262, -8.4], [4.428, 2.614, -8.394], [-2.206, 6.264, -8.423], [0.019, 2.482, -8.395], [2.173, 6.273, -5.757], [4.346, 2.509, -5.757], [-2.173, 6.273, -5.757], [0.0, 2.509, -5.757], [0.0, 0.0, -4.877], [6.519, 3.764, -4.877], [0.0, 7.528, -4.877], [2.173, 3.764, -4.877], [0.0, 0.0, -2.212], [6.519, 3.764, -2.212], [0.0, 7.528, -2.212], [2.173, 3.764, -2.212], [2.173, 6.273, -1.332], [4.346, 2.509, -1.332], [-2.173, 6.273, -1.332], [0.0, 2.509, -1.332], [2.173, 6.273, 1.332], [4.346, 2.509, 1.332], [-2.173, 6.273, 1.332], [0.0, 2.509, 1.332], [0.0, 0.0, 2.212], [6.519, 3.764, 2.212], [0.0, 7.528, 2.212], [2.173, 3.764, 2.212], [0.0, 0.0, 4.877], [6.519, 3.764, 4.877], [0.0, 7.528, 4.877], [2.173, 3.764, 4.877], [2.173, 6.273, 5.757], [4.346, 2.509, 5.757], [-2.173, 6.273, 5.757], [0.0, 2.509, 5.757], [2.283, 6.192, 8.43], [4.166, 2.553, 8.473], [-2.117, 6.285, 8.44], [0.012, 2.574, 8.4], [6.416, 3.721, 9.098], [4.461, 0.013, 9.09], [8.733, 0.069, 9.162], [2.047, 3.799, 9.652], [5.406, 0.096, 11.646], [-1.788, 3.535, 11.697], [0.479, 0.362, 11.862], [1.562, 3.971, 12.271], [7.086, 1.338, 12.838], [3.773, 2.835, 13.4], [3.876, 5.931, 13.6], [1.542, 1.644, 13.754], [-1.27, 6.53, 13.765], [1.289, 6.394, 13.807], [5.902, 4.152, 13.84], [-0.6, 2.859, 14.707], [5.646, 1.473, 15.061], [1.629, 4.171, 15.246], [-3.141, 6.364, 15.469], [7.927, 0.35, 15.98], [-0.74, 5.237, 16.002], [3.632, 2.796, 16.114], [1.496, 1.486, 16.529], [1.424, 6.588, 16.571], [5.799, 3.98, 16.663], [3.616, 5.307, 17.375], [3.61, 0.274, 17.397], [-0.673, 2.761, 17.361], [-2.88, 6.549, 18.127], [5.795, 1.521, 18.022], [1.475, 4.043, 18.111], [7.97, 0.282, 18.786], [3.629, 2.767, 18.851], [-0.704, 5.286, 18.803], [1.454, 6.554, 19.56], [1.454, 1.519, 19.575], [5.812, 4.038, 19.568], [3.636, 0.279, 20.267], [-0.71, 2.783, 20.277], [3.626, 5.294, 20.252], [5.807, 1.531, 20.958], [1.463, 4.039, 20.962], [-2.883, 6.537, 20.956], [7.971, 0.268, 21.704], [3.631, 2.787, 21.728], [-0.694, 5.278, 21.722], [1.449, 1.526, 22.429], [5.821, 4.04, 22.411], [1.459, 6.549, 22.463], [-0.718, 2.775, 23.159], [3.605, 5.27, 23.182], [3.655, 0.279, 23.129]]}, "structure_relaxed_in_r2scan": {"lattice_angstrom": [[8.692, 0.0, 0.0], [-4.346, 7.528, 0.0], [0.628, 3.082, 42.121]], "species": ["Ge", "Ge", "Ge", "Ti", "Ti", "Ti", "Ge", "Ge", "Ge", "Ge", "Ge", "Ti", "Ti", "Ti", "Se", "Se", "Ge", "Se", "Se", "Se", "Se", "Cd", "Cd", "Cd", "Cd", "Se", "Se", "Se", "Se", "Cd", "Cd", "Cd", "Cd", "Se", "Se", "Se", "Se", "Cd", "Cd", "Cd", "Cd", "Se", "Se", "Se", "Se", "Cd", "Cd", "Cd", "Cd", "Se", "Se", "Se", "Se", "Cd", "Cd", "Cd", "Cd", "Se", "Se", "Se", "Se", "Cd", "Cd", "Cd", "Cd", "Se", "Se", "Se", "Se", "Cd", "Cd", "Cd", "Cd", "Se", "Se", "Se", "Se", "Ti", "Ge", "Ge", "Ti", "Se", "Ti", "Ti", "Ge", "Ge", "Ge", "Ge", "Ti", "Ti", "Ti", "Ge", "Ge", "Ge", "Ge", "Ge", "Ge", "Ti", "Ti", "Ti", "Ge", "Ge", "Ge", "Ge", "Ge", "Ge", "Ti", "Ti", "Ti", "Ge", "Ge", "Ge", "Ge", "Ge", "Ge", "Ti", "Ti", "Ti", "Ge", "Ge", "Ge"], "cartesian_positions_angstrom": [[5.194, 3.47, -18.242], [0.866, 5.981, -18.2], [0.795, 0.944, -18.179], [2.99, 4.664, -17.529], [-1.346, 7.209, -17.59], [7.382, 2.257, -17.544], [5.03, 1.031, -16.954], [-3.324, 5.834, -16.952], [0.783, 3.542, -16.694], [2.915, 2.264, -16.001], [-1.272, 4.699, -15.72], [5.165, 3.402, -15.43], [0.748, 0.982, -15.429], [0.981, 6.166, -15.426], [6.73, 1.212, -15.209], [3.713, 5.719, -15.195], [-1.318, 7.313, -14.771], [0.269, 2.211, -13.031], [4.513, 2.72, -12.9], [1.72, 6.155, -12.761], [-2.263, 6.299, -12.539], [-1.818, 3.693, -12.1], [4.025, 7.324, -11.947], [2.235, 3.675, -11.928], [4.204, 0.264, -11.818], [-2.083, 3.764, -9.384], [4.277, 7.495, -9.293], [2.186, 3.741, -9.278], [4.312, 0.078, -9.19], [2.111, 6.257, -8.413], [4.426, 2.604, -8.407], [-2.207, 6.259, -8.446], [0.008, 2.475, -8.407], [2.173, 6.273, -5.757], [4.346, 2.509, -5.757], [-2.173, 6.273, -5.757], [0.0, 2.509, -5.757], [0.0, 0.0, -4.877], [6.519, 3.764, -4.877], [0.0, 7.528, -4.877], [2.173, 3.764, -4.877], [0.0, 0.0, -2.212], [6.519, 3.764, -2.212], [0.0, 7.528, -2.212], [2.173, 3.764, -2.212], [2.173, 6.273, -1.332], [4.346, 2.509, -1.332], [-2.173, 6.273, -1.332], [0.0, 2.509, -1.332], [2.173, 6.273, 1.332], [4.346, 2.509, 1.332], [-2.173, 6.273, 1.332], [0.0, 2.509, 1.332], [0.0, 0.0, 2.212], [6.519, 3.764, 2.212], [0.0, 7.528, 2.212], [2.173, 3.764, 2.212], [0.0, 0.0, 4.877], [6.519, 3.764, 4.877], [0.0, 7.528, 4.877], [2.173, 3.764, 4.877], [2.173, 6.273, 5.757], [4.346, 2.509, 5.757], [-2.173, 6.273, 5.757], [0.0, 2.509, 5.757], [2.303, 6.224, 8.407], [4.127, 2.561, 8.446], [-2.124, 6.315, 8.419], [0.039, 2.607, 8.379], [6.411, 3.72, 8.956], [4.466, 0.029, 9.101], [8.738, 0.108, 9.224], [2.035, 3.868, 9.722], [5.468, -0.002, 11.622], [-1.933, 3.651, 11.585], [0.456, 0.505, 11.856], [1.513, 4.029, 12.34], [7.028, 1.493, 12.69], [3.945, 2.516, 13.433], [3.67, 5.439, 14.19], [1.556, 1.66, 13.747], [-1.301, 6.473, 13.704], [1.256, 6.314, 13.809], [5.905, 4.101, 13.844], [-0.65, 2.8, 14.687], [5.68, 1.424, 15.096], [1.547, 4.066, 15.289], [-3.052, 6.468, 15.473], [7.928, 0.318, 15.982], [-0.72, 5.219, 15.974], [3.638, 2.815, 16.08], [1.505, 1.478, 16.599], [1.408, 6.571, 16.628], [5.818, 3.984, 16.682], [3.631, 5.313, 17.379], [3.621, 0.268, 17.405], [-0.674, 2.755, 17.368], [-2.881, 6.552, 18.175], [5.796, 1.516, 18.047], [1.465, 4.043, 18.126], [7.964, 0.277, 18.833], [3.635, 2.788, 18.85], [-0.703, 5.276, 18.814], [1.456, 6.54, 19.599], [1.444, 1.525, 19.586], [5.819, 4.038, 19.568], [3.624, 0.269, 20.244], [-0.706, 2.784, 20.295], [3.64, 5.293, 20.249], [5.798, 1.533, 20.971], [1.468, 4.043, 20.981], [-2.884, 6.533, 20.987], [7.966, 0.256, 21.737], [3.628, 2.795, 21.739], [-0.698, 5.282, 21.738], [1.443, 1.534, 22.454], [5.817, 4.034, 22.456], [1.45, 6.543, 22.54], [-0.712, 2.777, 23.185], [3.622, 5.293, 23.208], [3.643, 0.285, 23.123]]}}, {"contact_face": "(001)", "contact_strains_percent": [0.8, -0.4], "area_angstrom2": 65.4, "formula": "Cd28Ge44Se33Ti25", "electron_barrier_eV": -0.5, "hole_barrier_eV": 1.92, "interface_energy_J_per_m2": 0.63, "rough_electron_barrier_at_the_opposite_face_eV": -0.05, "depth_of_the_deepest_atom_whose_bonding_differs_from_the_bulks_angstrom": 4.1, "k_mesh": [4, 4, 1], "largest_force_eV_per_angstrom": 0.082, "relaxation_settled": true, "thickest_mixed_layer_angstrom": 1.1, "contact_atoms": 69, "contact_atoms_over_3.6_angstrom_from_the_semiconductors": 53, "structure_from_the_learned_potential": {"lattice_angstrom": [[8.692, 0.0, 0.0], [-4.346, 7.528, 0.0], [-3.474, -0.71, 44.445]], "species": ["Ge", "Ge", "Ge", "Ge", "Ge", "Ti", "Ge", "Ti", "Ti", "Ge", "Ge", "Ti", "Ge", "Ti", "Ti", "Ge", "Se", "Ge", "Se", "Se", "Se", "Se", "Cd", "Cd", "Cd", "Cd", "Se", "Se", "Se", "Se", "Cd", "Cd", "Cd", "Cd", "Se", "Se", "Se", "Se", "Cd", "Cd", "Cd", "Cd", "Se", "Se", "Se", "Se", "Cd", "Cd", "Cd", "Cd", "Se", "Se", "Se", "Se", "Cd", "Cd", "Cd", "Cd", "Se", "Se", "Se", "Se", "Cd", "Cd", "Cd", "Cd", "Se", "Se", "Se", "Se", "Cd", "Cd", "Cd", "Cd", "Se", "Se", "Ge", "Se", "Se", "Ti", "Ti", "Ti", "Ge", "Ti", "Ge", "Ti", "Ge", "Ti", "Ge", "Ge", "Ti", "Ge", "Ge", "Ge", "Ge", "Ge", "Ge", "Ti", "Ti", "Ti", "Ge", "Ge", "Ge", "Ge", "Ge", "Ge", "Ti", "Ti", "Ti", "Ge", "Ge", "Ge", "Ge", "Ge", "Ge", "Ti", "Ti", "Ti", "Ge", "Ge", "Ge", "Ge", "Ge", "Ge", "Ti", "Ti", "Ti", "Ge", "Ge", "Ge"], "cartesian_positions_angstrom": [[2.734, 4.809, -17.812], [4.328, 2.338, -17.726], [7.071, 2.299, -17.81], [-0.177, 4.747, -17.781], [4.296, 7.187, -17.78], [5.669, 4.788, -17.86], [-1.596, 7.285, -17.665], [1.297, 7.238, -17.744], [1.298, 2.242, -17.746], [2.213, 3.586, -15.68], [6.375, 1.152, -15.65], [3.612, 1.197, -15.591], [0.4, 0.85, -15.594], [3.276, 6.095, -15.606], [-0.713, 3.357, -15.607], [0.514, 5.771, -15.55], [5.609, 4.706, -15.273], [-1.981, 6.732, -14.591], [4.125, 2.169, -13.025], [-0.145, 2.802, -12.996], [2.508, 6.256, -12.98], [-2.146, 6.302, -12.225], [6.187, 3.593, -12.016], [2.198, 3.75, -12.0], [-0.01, 0.337, -11.908], [0.325, 7.398, -11.847], [2.168, 3.761, -9.349], [6.451, 3.75, -9.351], [0.008, 0.081, -9.273], [0.073, 7.496, -9.23], [2.251, 6.248, -8.39], [4.321, 2.495, -8.396], [-2.173, 6.272, -8.429], [-0.039, 2.585, -8.399], [2.173, 6.273, -5.757], [4.346, 2.509, -5.757], [-2.173, 6.273, -5.757], [0.0, 2.509, -5.757], [0.0, 0.0, -4.877], [6.519, 3.764, -4.877], [0.0, 7.528, -4.877], [2.173, 3.764, -4.877], [0.0, 0.0, -2.212], [6.519, 3.764, -2.212], [0.0, 7.528, -2.212], [2.173, 3.764, -2.212], [2.173, 6.273, -1.332], [4.346, 2.509, -1.332], [-2.173, 6.273, -1.332], [0.0, 2.509, -1.332], [2.173, 6.273, 1.332], [4.346, 2.509, 1.332], [-2.173, 6.273, 1.332], [0.0, 2.509, 1.332], [0.0, 0.0, 2.212], [6.519, 3.764, 2.212], [0.0, 7.528, 2.212], [2.173, 3.764, 2.212], [0.0, 0.0, 4.877], [6.519, 3.764, 4.877], [0.0, 7.528, 4.877], [2.173, 3.764, 4.877], [2.173, 6.273, 5.757], [4.346, 2.509, 5.757], [-2.173, 6.273, 5.757], [0.0, 2.509, 5.757], [2.081, 6.213, 8.428], [4.235, 2.594, 8.426], [-2.088, 6.308, 8.439], [0.055, 2.409, 8.475], [6.536, 3.729, 8.731], [4.289, 7.367, 9.2], [4.407, 0.124, 9.333], [2.07, 3.792, 9.6], [4.639, 6.92, 11.813], [4.567, 0.377, 11.99], [2.453, 4.005, 12.166], [6.267, 4.196, 13.018], [1.878, 1.747, 13.297], [-1.759, 6.729, 13.268], [4.372, 2.502, 13.568], [3.999, 5.476, 13.676], [0.978, 5.444, 13.716], [-0.29, 3.0, 13.758], [6.91, 0.682, 13.747], [-2.206, 4.094, 15.726], [-3.5, 6.685, 15.617], [2.182, 1.555, 15.819], [-0.829, 6.617, 15.704], [3.551, 3.959, 15.702], [2.249, 6.526, 15.809], [5.179, 1.453, 15.732], [0.743, 4.051, 15.845], [-0.699, 1.628, 15.895], [3.687, 6.569, 17.944], [-0.796, 4.139, 17.957], [3.673, 1.552, 17.958], [6.509, 1.548, 18.01], [-2.175, 6.589, 17.995], [2.194, 4.071, 17.977], [5.049, 4.053, 17.892], [0.783, 1.52, 18.008], [0.742, 6.569, 17.94], [-1.424, 2.791, 20.136], [2.926, 0.291, 20.152], [2.925, 5.33, 20.135], [0.01, 0.296, 20.149], [-0.004, 5.329, 20.135], [4.366, 2.824, 20.138], [-2.901, 5.317, 20.138], [1.447, 2.864, 20.148], [5.798, 0.295, 20.165], [1.443, 0.304, 22.322], [1.444, 5.36, 22.302], [5.805, 2.83, 22.312], [0.002, 2.803, 22.313], [4.352, 0.306, 22.335], [4.362, 5.339, 22.317], [-1.434, 5.315, 22.318], [2.934, 2.782, 22.297], [7.272, 0.306, 22.334], [0.737, 4.037, 24.456], [5.136, 1.514, 24.499], [-3.636, 6.574, 24.554], [2.178, 1.578, 24.454], [2.206, 6.56, 24.48], [-2.178, 4.074, 24.479], [-0.754, 6.624, 24.515], [3.628, 4.095, 24.458], [-0.676, 1.564, 24.558]]}, "structure_relaxed_in_r2scan": {"lattice_angstrom": [[8.692, 0.0, 0.0], [-4.346, 7.528, 0.0], [-3.48, -0.715, 44.515]], "species": ["Ge", "Ge", "Ge", "Ge", "Ge", "Ti", "Ge", "Ti", "Ti", "Ge", "Ge", "Ti", "Ge", "Ti", "Ti", "Ge", "Se", "Ge", "Se", "Se", "Se", "Se", "Cd", "Cd", "Cd", "Cd", "Se", "Se", "Se", "Se", "Cd", "Cd", "Cd", "Cd", "Se", "Se", "Se", "Se", "Cd", "Cd", "Cd", "Cd", "Se", "Se", "Se", "Se", "Cd", "Cd", "Cd", "Cd", "Se", "Se", "Se", "Se", "Cd", "Cd", "Cd", "Cd", "Se", "Se", "Se", "Se", "Cd", "Cd", "Cd", "Cd", "Se", "Se", "Se", "Se", "Cd", "Cd", "Cd", "Cd", "Se", "Se", "Ge", "Se", "Se", "Ti", "Ti", "Ti", "Ge", "Ti", "Ge", "Ti", "Ge", "Ti", "Ge", "Ge", "Ti", "Ge", "Ge", "Ge", "Ge", "Ge", "Ge", "Ti", "Ti", "Ti", "Ge", "Ge", "Ge", "Ge", "Ge", "Ge", "Ti", "Ti", "Ti", "Ge", "Ge", "Ge", "Ge", "Ge", "Ge", "Ti", "Ti", "Ti", "Ge", "Ge", "Ge", "Ge", "Ge", "Ge", "Ti", "Ti", "Ti", "Ge", "Ge", "Ge"], "cartesian_positions_angstrom": [[2.753, 4.772, -17.811], [4.299, 2.368, -17.719], [7.078, 2.252, -17.809], [-0.219, 4.798, -17.78], [4.298, 7.217, -17.783], [5.649, 4.757, -17.849], [-1.556, 7.343, -17.675], [1.352, 7.219, -17.745], [1.246, 2.262, -17.752], [2.189, 3.564, -15.677], [6.348, 1.159, -15.638], [3.643, 1.288, -15.514], [0.399, 0.844, -15.576], [3.286, 6.076, -15.634], [-0.736, 3.371, -15.633], [0.552, 5.765, -15.548], [5.6, 4.701, -15.245], [-1.937, 6.72, -14.649], [4.124, 2.161, -12.97], [-0.142, 2.772, -13.006], [2.483, 6.251, -12.973], [-2.13, 6.296, -12.235], [6.197, 3.613, -12.063], [2.175, 3.749, -12.031], [0.007, 0.307, -11.948], [0.323, 7.368, -11.835], [2.166, 3.759, -9.346], [6.452, 3.746, -9.349], [0.01, 0.077, -9.274], [0.07, 7.491, -9.2], [2.256, 6.245, -8.407], [4.318, 2.498, -8.415], [-2.182, 6.262, -8.458], [-0.044, 2.583, -8.418], [2.173, 6.273, -5.757], [4.346, 2.509, -5.757], [-2.173, 6.273, -5.757], [0.0, 2.509, -5.757], [0.0, 0.0, -4.877], [6.519, 3.764, -4.877], [0.0, 7.528, -4.877], [2.173, 3.764, -4.877], [0.0, 0.0, -2.212], [6.519, 3.764, -2.212], [0.0, 7.528, -2.212], [2.173, 3.764, -2.212], [2.173, 6.273, -1.332], [4.346, 2.509, -1.332], [-2.173, 6.273, -1.332], [0.0, 2.509, -1.332], [2.173, 6.273, 1.332], [4.346, 2.509, 1.332], [-2.173, 6.273, 1.332], [0.0, 2.509, 1.332], [0.0, 0.0, 2.212], [6.519, 3.764, 2.212], [0.0, 7.528, 2.212], [2.173, 3.764, 2.212], [0.0, 0.0, 4.877], [6.519, 3.764, 4.877], [0.0, 7.528, 4.877], [2.173, 3.764, 4.877], [2.173, 6.273, 5.757], [4.346, 2.509, 5.757], [-2.173, 6.273, 5.757], [0.0, 2.509, 5.757], [2.078, 6.214, 8.406], [4.231, 2.586, 8.407], [-2.118, 6.307, 8.419], [0.042, 2.42, 8.461], [6.52, 3.731, 8.755], [4.268, 7.385, 9.234], [4.388, 0.103, 9.327], [2.075, 3.789, 9.613], [4.604, 6.953, 11.823], [4.556, 0.404, 11.937], [2.495, 4.01, 12.149], [6.289, 4.209, 13.009], [1.897, 1.746, 13.268], [-1.692, 6.711, 13.29], [4.398, 2.498, 13.551], [4.025, 5.47, 13.66], [1.029, 5.45, 13.64], [-0.272, 2.989, 13.74], [6.991, 0.672, 13.696], [-2.208, 4.086, 15.711], [-3.519, 6.636, 15.657], [2.176, 1.573, 15.782], [-0.856, 6.568, 15.704], [3.544, 3.982, 15.655], [2.248, 6.527, 15.752], [5.155, 1.547, 15.739], [0.737, 4.098, 15.8], [-0.689, 1.628, 15.864], [3.667, 6.557, 17.933], [-0.752, 4.105, 17.944], [3.66, 1.558, 17.943], [6.517, 1.561, 17.992], [-2.18, 6.578, 18.005], [2.184, 4.06, 17.972], [5.029, 4.051, 17.885], [0.769, 1.538, 17.995], [0.734, 6.579, 17.912], [-1.436, 2.82, 20.144], [2.912, 0.293, 20.156], [2.902, 5.329, 20.153], [0.018, 0.282, 20.143], [0.003, 5.334, 20.133], [4.37, 2.813, 20.135], [-2.893, 5.295, 20.144], [1.458, 2.846, 20.162], [5.822, 0.293, 20.16], [1.454, 0.294, 22.337], [1.452, 5.339, 22.334], [5.818, 2.81, 22.341], [0.001, 2.802, 22.342], [4.364, 0.297, 22.362], [4.368, 5.324, 22.354], [-1.448, 5.322, 22.339], [2.92, 2.799, 22.324], [7.257, 0.321, 22.351], [0.734, 4.032, 24.507], [5.085, 1.564, 24.529], [-3.634, 6.577, 24.592], [2.188, 1.56, 24.484], [2.197, 6.586, 24.512], [-2.191, 4.071, 24.514], [-0.723, 6.58, 24.543], [3.609, 4.09, 24.509], [-0.676, 1.56, 24.595]]}}], "notes_on_the_results": {"notes": ["in cells 1 and 2 the two interfaces together are rich in the semiconductor's anions, as the search could choose among a face's endings and add atoms; a real contact with fewer to draw on could have another barrier", "at electron barriers under 0.16 eV the Fermi level is inside r²SCAN's own conduction band, whose electrons may hold the barrier up", "the search could add or remove atoms at the chemical potentials given, as if from a reservoir, and the interface energy includes what that gained; had the two crystals been their only source, with pure elements left over, the same cells would give 1.35 J/m², or less if those elements reacted in turn", "the calculated gap is 0.2 to 0.4 eV narrower than the measured one"]}, "run_times": ["structure search with the learned potential PET-MAD, 2 runs (121 to 130 atoms): 696 to 823 s each on 16 vCPUs (AMD EPYC).", "r²SCAN relaxation in our DFT code, 2 runs (121 to 130 atoms): 199 to 323 s each on 16 vCPUs (AMD EPYC, Intel Xeon).", "r²SCAN single point in our DFT code (121 atoms): 1,697 s on 16 vCPUs (Intel Xeon).", "r²SCAN single point in our DFT code (130 atoms): 231 s on 60 vCPUs (Intel Xeon)."]}